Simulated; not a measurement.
{"formula": "C13H13N3O4", "space_group": "Pc", "property": "Bader charges", "method": {"name": "r²SCAN+rVV10, with Bader's analysis of the density", "program": "our DFT code", "known_error": "In our tests on over 100 crystals, our DFT code's and VASP's mean charges of an element differed by 0.01 e in the median, and by about 0.3 e at most, in perchlorates, where our DFT code's match a calculation with all the electrons."}, "notes": ["Sites are numbered by element in the order of the structure's list, and are given only where an element's atoms differ by 0.05 e or more.", "A Bader charge is not an oxidation state: in a salt it's usually smaller, and in an alloy it also counts how the atoms share the space.", "Our own script averages the atoms' charges, and gives any maximum of the density on a bond between two like atoms of a non-metal or metalloid to those atoms."], "caution": "The crystal's structure or ground state is in some doubt; see the notes after the results.", "values": {"mean_charges_e": {"C": 0.27, "H": 0.19, "O": -0.89, "N": -0.79}, "charges_of_unlike_sites_e": {"C1": -0.01, "C2": 0.05, "C3": -0.03, "C4": 0.45, "C5": -0.01, "C6": 1.14, "C7": 1.75, "C8": -0.02, "C9": -0.01, "C10": -0.01, "C11": 0.0, "C12": 0.01, "C13": 0.2, "H1": 0.04, "H2": 0.11, "H3": 0.08, "H4": 0.06, "H5": 0.55, "H6": 0.52, "H7": 0.52, "H8": 0.11, "H9": 0.1, "H10": 0.12, "H11": 0.11, "H12": 0.04, "H13": 0.04, "O1": -1.28, "O2": -1.27, "O3": -0.5, "O4": -0.5, "N1": -1.38, "N2": -1.35, "N3": 0.35}, "mean_basin_volumes_Å3": {"C": 9.6, "H": 5.2, "O": 16.9, "N": 12.1}}, "structure": {"cell": {"a": 13.821, "b": 3.764, "c": 12.652, "beta": 115.55}, "sites": [["C", "2a", 0, 0.0038, 0], ["C", "2a", 0.0946, 0.1211, 0.1082], ["C", "2a", 0.1011, 0.0571, 0.2213], ["C", "2a", 0.1792, 0.2986, 0.1039], ["C", "2a", 0.1876, 0.168, 0.3201], ["C", "2a", 0.2725, 0.3532, 0.3107], ["C", "2a", 0.4739, 0.1068, 0.72], ["C", "2a", 0.5655, 0.0581, 0.2024], ["C", "2a", 0.5663, 0.0638, 0.0926], ["C", "2a", 0.6519, 0.2019, 0.299], ["C", "2a", 0.6521, 0.2095, 0.0786], ["C", "2a", 0.7401, 0.3371, 0.2877], ["C", "2a", 0.7386, 0.3373, 0.1771], ["H", "2a", 0.0084, 0.0758, 0.921], ["H", "2a", 0.0362, 0.0847, 0.7292], ["H", "2a", 0.1832, 0.3653, 0.0225], ["H", "2a", 0.1935, 0.1184, 0.4071], ["H", "2a", 0.3243, 0.4528, 0.6872], ["H", "2a", 0.3715, 0.4095, 0.485], ["H", "2a", 0.4128, 0.3818, 0.8845], ["H", "2a", 0.5, 0.0459, 0.5171], ["H", "2a", 0.6492, 0.207, 0.3831], ["H", "2a", 0.6517, 0.2219, -0.0069], ["H", "2a", 0.8078, 0.4454, 0.3619], ["H", "2a", 0.9262, 0.124, 0.9952], ["H", "2a", 0.989, 0.283, 0.5], ["O", "2a", 0.3976, 0.2469, 0.632], ["O", "2a", 0.4798, 0.0989, 0.8213], ["O", "2a", 0.8215, 0.459, 0.5646], ["O", "2a", 0.9127, 0.4588, 0.7532], ["N", "2a", 0.2644, 0.4079, 0.2015], ["N", "2a", 0.3569, 0.4823, 0.4016], ["N", "2a", 0.8303, 0.4826, 0.164]], "relaxed_in": "r²SCAN+rVV10", "starting_structure": "a measured one from the Crystallography Open Database"}, "ground_state": {"method": "r²SCAN+rVV10", "program": "our DFT code", "energy_above_hull_meV_per_atom": 269, "magnetic_order": "none"}, "notes_on_the_results": {"notes": ["The remaining notes are on the crystal's structure and ground state.", "Its volume ends 6% smaller and its cell's b ends 6% shorter than in the measured structure from which it began. The calculation leaves out thermal and zero-point expansion.", "In our tests on crystals of molecules, so narrow a gap in r²SCAN+rVV10 was typically 25 to 40% narrower than HSE06's, which may itself be too narrow."]}, "run_times": {"this_property": ["Our DFT code, r²SCAN+rVV10 single point with Bader charges (66 atoms, 72 k-points): 53 s on 16 vCPUs (AMD EPYC)."]}}